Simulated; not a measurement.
{"film": "amorphous In–W oxide (In:W = 5:1)", "defect": "one H in an oxygen vacancy", "series": "Single H atoms in oxygen vacancies in amorphous In–W oxide (In:W = 5:1), from site to site", "method": "Plane-wave PAW DFT in our DFT code, at the one k-point (¼, ¼, ¼) and at the film's own fixed lattice. r²SCAN found the structures, with the middle of a smooth cutoff at 330 eV in the searches and then at 540 eV. HSE06, DD-PBE0 and HISS are single points at those structures, at 510 eV. DD-PBE0 has 1/ε∞ = 0.258 of exact exchange, by the film's calculated ε∞, and HISS is a double range-separated hybrid. An even number of electrons was relaxed without spin, and then tested for a lower magnetic state in r²SCAN, but in the hybrids' single points only at saddles with a narrow gap, and where W has about a fifth or more of r²SCAN's highest filled level. \"HSE06, relaxed\" is no single point, but has each structure converged again in HSE06. At each charge DFT relaxed starting structures about the site, and for a full shell that stayed there a learned potential proposed more. The lowest form at the site was taken, which needn't be the lowest in the cell. Where hops were searched, it then settled, step by step, into any lower minimum that it reaches with its electrons kept, either over less than 0.2 eV or, if that minimum is no hop away, by a way no higher than its lowest hop. Values are for the settled form unless they say otherwise. No search was made for single electrons on one or two W ions, which r²SCAN may not hold. Only forms with the H on metal were searched, and a hydroxyl beside trapped electrons may lie lower, as one did by 1.1 eV in r²SCAN in a cell of amorphous SnO₂. Further electrons count as the defect's if a metal within 4.2 Å of the H has a good share of them, so their trap may be a new bond beside it. Some starts at −1 moved metals, an O or the H by 1 to 3 Å to make room for one, and how fast such a form arises is unknown. The learned potential followed up only the first round of those starts, and only where that gave a new or lower form. A formation energy has the Fermi level at the conduction edge, counts O from ½O₂ and H from ½H₂ at rest, and has Kumagai and Oba's correction for a charge's images. A level (q/q′) is the Fermi level at which those charges tie. Levels are counted from the same method's conduction edge in the perfect cell, with its atoms at rest, so a negative one is in the gap and a positive one in the band. That edge is at Γ, from a 2×2×2 mesh. Electrons that spread over more than a quarter of the atoms are the band's, and give no value. Atoms' shares and charges, lengths and harmonic wavenumbers are r²SCAN's. A free energy adds the ideal gas and three modes for each atom that comes or goes, and no other change in the film's vibrations or edges. To see whether the glass itself had relaxed, each full shell's form was undone, with any missing O put back in the best of up to 25 holes. A form one hop away wasn't, and may include such a gain. It's the end of one of the lowest few hops, and others may end lower. A metal counts as bonded to O and to H within 2.65 and 2.45 Å for In and 2.55 and 2.25 Å for W. A bond to O is broken or made if it passes that by 0.15 Å on both sides. Coordinates are in Å from the O, the vacant site, the H or the middle of two H.", "film's_making": "The film is modelled by 6 cubic and periodic cells of 165 atoms, with no surface and no hydrogen of their own. They're fully oxidised (In at +3, W at +6), so no cation dopes them, and they have no carriers. A learned potential cooled each from a melt, at 30 K/ps from 1,900 to 700 K, at no pressure. Its cations began mixed at random, and cells so small can't show whether they would separate. r²SCAN relaxed the cells to zero pressure, though a cube keeps a shear stress, mostly of 1 to 2 GPa, and aged them: it put a vacancy (neutral, and +2) or a proton at each O, or a hydride beside each metal atom, relaxed, undid that and relaxed again, and kept forms that were over 0.04 eV lower with no O–O or metal–metal bond. A wider search can still find lower ones. A sputtered or ALD film isn't made so, and its structure may differ.", "known_errors": "A random sample of defects was repeated, across some tens of amorphous oxides of In or Sn with various other cations. At the same structures, 34 r²SCAN levels differed in VASP by 0.03 eV, and 70 formation energies by 0.05 (root mean squares; 2 and 4% of the gap). From each method's conduction edge, 136 levels lay on average 0.53 eV higher in r²SCAN than in the RPA with G₀W₀'s edge, and 0.38 higher in HSE06 (20 and 14% of G₀W₀'s gap). DD-PBE0's and HISS's differed from the RPA's by 2 and 4% of it (root mean squares), though their gaps are 19 and 23% wider. None of those was a one-electron level, or that of a hydroxyl's own search. The following tests are of the same methods in amorphous In–Ga–Zn oxides, and not in this film. At 34 sites r²SCAN's search was repeated with twice the effort and another seed. Of their 60 forms, 49 kept their energy within 0.05 eV. Seven came out lower, by up to 0.4 eV (about 30% of r²SCAN's gap), and four higher, by up to 0.75. Forms in five compositions were relaxed again in cells eight times as large, in r²SCAN at the lower cutoff and with no new search. Some bare vacancies then gave their electrons to the band, and fell by 0.4 to 1.5 eV (30% of r²SCAN's gap or more), so the small cell can hold forms that a film wouldn't. They were all three neutral ones whose filled level lay within 0.3 eV of the conduction edge, three of 13 from there to 0.7, and seven of nine at +1 within 0.6, but none of 13 deeper forms. With electrons kept at the defect, 39 levels moved by 0.05 eV (root mean square; 4% of that gap), and 81 formation energies by 0.06, but 20 others, in which more than five atoms move over 0.5 Å, by 0.18 (15%). Those tests were made before starts that rearrange the film were added at −1. With about twice the starts, that form's energy then stayed within 0.05 eV at 11 of 16 sites, fell at two, by up to 0.7 eV (about half of r²SCAN's gap), and rose at three, by up to 0.5. In cells eight times as large, 20 forms with two electrons trapped beside one H were relaxed again too. Five of the nine whose filled level lay over r²SCAN's conduction edge or within 0.3 eV of it gave them to the band, but none of 11 deeper ones. With their electrons kept, their levels moved by 0.05 eV (root mean square; 3% of r²SCAN's gap).", "lab_check": "Nothing that this method gives for defects in this film has been checked against measurements. Against six measured amorphous oxides with Sn or Mg, HSE06's gaps were on average 31% too narrow, and HISS's and DD-PBE0's 12 and 15% off (root mean squares). What follows is of the same method in oxides of In, Ga and Zn alone. We found no measured thermodynamic level or formation energy of this defect in an amorphous film, so those and their trends with composition are unchecked. In crystalline ZnO, r²SCAN makes H on an O site a shallow donor, as is observed. Five of hydrogen's harmonic wavenumbers in crystalline ZnO and In₂O₃ were 5.3% from measured ones in r²SCAN (root mean square, with the stretches' anharmonicity taken out), which just misses our bar of 5%. This defect's two were 8% low and 5% high. HSE06's gap of amorphous InGaZnO₄ is 21% under measured ones, and DD-PBE0's and HISS's are 8 to 9% over.", "cell": {"atoms": "In50 W10 O105", "side_Å": 13.11, "film's_density_g/cm³": 6.73}, "site": "cell 1, site 114 (In4), an O that was chosen at random, apart from its cell's others", "that_O_in_the_perfect_film": {"its_metals_(and_how_many_O_each_has)": "In at 2.13 Å (6 O), In at 2.15 Å (6 O), In at 2.19 Å (6 O), In at 2.24 Å (6 O)", "Bader_charge_e": -1.29, "electron's_potential_energy_over_the_mean_at_O_eV": 0.14, "atoms_within_3.5_Å_xyz": "O 0.00 0.00 0.00; In -0.59 -1.69 1.16; In -0.71 1.66 -1.18; In 1.50 -0.93 -1.29; In 1.30 0.97 1.55; O 1.39 -2.33 0.42; O 0.88 2.61 0.24; O 0.65 0.37 -2.68; O 0.34 -0.54 2.73; O 2.83 0.11 0.28; O -2.57 0.71 -1.20; O -2.37 -0.39 1.72; O -0.93 -1.82 -2.51; In -2.70 -1.29 -1.58"}, "cell's_gap_eV": {"r²SCAN": 1.65, "HSE06": 2.64, "DD-PBE0": 3.43, "HISS": 3.56, "HSE06, relaxed": 2.67}, "calculated_static_permittivity_in_the_correction": 15.1, "charges": [{"charge": "+1", "starting_structures": "27", "hydrogen_is": "H on metal", "hydrogen": [{"nearest_O_Å": 2.603, "its_metals": "In at 1.91 Å (5 O), In at 2.22 Å (5 O), In at 2.41 Å (5 O)", "Bader_charge_e": -0.5}], "from_the_chosen_site_Å": 0.34, "film's_change": {"furthest_move": "O by 0.22 Å"}, "atoms_within_3.5_Å_xyz": "H 0.00 0.00 0.00; In -0.42 -1.42 1.21; In 1.68 -0.72 -1.26; In -0.56 2.04 -1.17; O 1.54 -2.05 0.44; In 1.56 1.34 1.70; O -2.28 0.92 -1.05; O 0.75 0.68 -2.49; O 0.55 -0.21 2.72; O -2.17 -0.10 1.79; O 1.03 2.71 0.20; O 2.87 0.36 0.33; O -0.72 -1.55 -2.42; In -2.52 -1.05 -1.52; O -2.47 -2.17 0.32", "H's_wavenumbers_cm⁻¹": [1230, 879, 617], "formation_energy_eV": {"r²SCAN": 3.55, "HSE06": 3.49, "DD-PBE0": 3.86, "HISS": 4.11, "HSE06, relaxed": 3.51}, "of_which_the_images'_correction_in_r²SCAN_eV": 0.08, "to_add_for_a_free_energy_eV": {"for its O, against 0.2 bar of O₂": {"100 °C": -0.39}, "for its H, against 0.05 bar of H₂": {"100 °C": 0.28, "250 °C": 0.4}, "note": "Those two gases can't be in equilibrium together. In H₂, water sets a far lower potential for O, which wasn't calculated."}}, {"charge": "0", "starting_structures": "6, of which 6 gave electrons to the conduction band", "no_form": "r²SCAN found none here, and the hybrids weren't tried."}, {"charge": "−1", "starting_structures": "68, of which 34 gave electrons to the conduction band, 6 trapped their charge elsewhere in the film and 3 went to another place or bonding", "hydrogen_is": "H on metal", "hydrogen": [{"nearest_O_Å": 2.514, "its_metals": "In at 2.03 Å (5 O), In at 2.09 Å (5 O), In at 2.32 Å (6 O)", "Bader_charge_e": -0.54}], "trapped_electrons": {"of_the_highest_filled_level": "In with 3 O has 22% (and gains 0.62 e), In with 4 O has 15% (and gains 0.46 e)", "closest_of_those_metals": "In–In at 2.82 Å, against 3.79 in the perfect film"}, "from_the_chosen_site_Å": 0.29, "film's_change": {"furthest_move": "O by 1.35 Å", "move_over_0.5_Å": "1 O and 1 In", "bonds_broken": "3 In–O", "bonds_made": "2 In–O"}, "atoms_within_3.5_Å_xyz": "H 0.00 0.00 0.00; In -0.66 1.43 -1.29; In 1.34 0.74 1.43; In -0.67 -2.06 0.85; In 1.51 -1.33 -1.43; O 0.91 2.34 0.09; O -0.63 -2.16 -1.32; O 0.36 -0.84 2.45; O 2.76 -0.17 0.10; O 0.66 0.06 -2.70; O -2.47 0.41 -1.35; O -2.30 -0.70 1.55; O 1.47 -2.60 0.36; O -1.86 2.71 0.00; O 0.06 1.93 2.72; In -3.27 1.08 0.51", "H's_wavenumbers_cm⁻¹": [1090, 1014, 726], "trapped_electrons'_Kohn–Sham_level_eV": {"r²SCAN": -0.77, "HSE06": -1.34, "DD-PBE0": -2.07, "HISS": -1.83, "HSE06, relaxed": -1.42}, "formation_energy_eV": {"r²SCAN": 4.18, "HSE06": 3.76, "DD-PBE0": 3.44, "HISS": 3.82, "HSE06, relaxed": 3.72}, "of_which_the_images'_correction_in_r²SCAN_eV": 0.09, "to_add_for_a_free_energy_eV": {"for its O, against 0.2 bar of O₂": {"100 °C": -0.39}, "for its H, against 0.05 bar of H₂": {"100 °C": 0.29}, "note": "Those two gases can't be in equilibrium together. In H₂, water sets a far lower potential for O, which wasn't calculated."}}], "level_(+1/−1)_from_the_conduction_edge_eV": {"r²SCAN": 0.32, "HSE06": 0.14, "DD-PBE0": -0.21, "HISS": -0.15, "HSE06, relaxed": 0.1}, "stable_charge_at_the_conduction_edge,_before_any_hop": {"r²SCAN": "+1", "HSE06": "+1", "DD-PBE0": "−1", "HISS": "−1", "HSE06, relaxed": "+1"}, "those_methods_agree_on_it": false, "formation_energy_of_this_site's_vacancy_with_no_H,_before_any_settling_elsewhere,_by_charge_eV": {"+2": {"r²SCAN": 3.67, "HSE06": 3.84, "DD-PBE0": 4.56, "HISS": 4.91, "HSE06, relaxed": 3.93}, "0": {"r²SCAN": 3.63, "HSE06": 3.35, "DD-PBE0": 3.38, "HISS": 3.82, "HSE06, relaxed": 3.33}}, "energy_of_filling_it_from_H₂,_for_each_H,_with_electrons_at_the_conduction_edge_eV": {"from charge 0 to +1": {"r²SCAN": -0.09, "HSE06": 0.14, "DD-PBE0": 0.47, "HISS": 0.3, "HSE06, relaxed": 0.18}, "from charge +2 to +1": {"r²SCAN": -0.13, "HSE06": -0.35, "DD-PBE0": -0.71, "HISS": -0.8, "HSE06, relaxed": -0.42}}, "notes": ["At charge −1, a start in which the vacancy or its H went to another place or bonding lay 0.3 eV lower in the search."], "note_on_the_runs": "A run of rough relaxations has up to four, with the time of all and the steps of the longest.", "run_times": ["rough r²SCAN relaxations of a search, in our DFT code, 35 runs (165 atoms): 82 to 3,018 s each on 4 vCPUs (AMD EPYC, Intel Xeon).", "relaxations with a learned potential, and not DFT, 2 runs (165 atoms): 6 to 8 s each on one shared H100.", "r²SCAN relaxation and single point, in our DFT code, 3 runs (165 atoms): 290 to 685 s each on 8 vCPUs (Intel Xeon).", "single points in HSE06, DD-PBE0, HISS, with the search for lower states, in our DFT code, 3 runs (165 atoms): 47 to 80 s each on one H100.", "HSE06 relaxation and single point, in our DFT code, 3 runs (165 atoms): 26 to 32 s each on one H100.", "r²SCAN force constants by finite differences, in our DFT code, 3 runs (165 atoms): 231 to 300 s each on 8 vCPUs (AMD EPYC, Intel Xeon).", "the molecule O₂ in each method, in our DFT code (2 atoms): 322 s on 8 vCPUs (Intel Xeon).", "the molecule H₂ in each method, in our DFT code (2 atoms): 44 s on one H200.", "single points in r²SCAN, HSE06, DD-PBE0, HISS, with the search for lower states, in our DFT code (165 atoms): 172 s on one H100.", "single points in HSE06, with the search for lower states, in our DFT code (165 atoms): 47 s on one H100."]}